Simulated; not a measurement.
{"formula": "PaHTe2", "space_group": "R3m", "property": "spin–orbit splittings at the band edges", "method": {"name": "r²SCAN with spin–orbit coupling", "program": "dft", "known_error": "In our tests on 11 semiconductors with no atom heavier than tellurium, r²SCAN's split-off energies were typically 5% under the measured ones (in Carrier and Wei, arXiv:cond-mat/0403409), while its gaps are usually too narrow, and its spin splittings have had only one test against measurement (Sakano et al., arXiv:1205.3005)."}, "notes": ["The bands, and so the gap, were made self-consistent with spin–orbit coupling, with no atom moved.", "Coordinates of k are in the reciprocal axes of the conventional cell.", "The remaining notes are on the crystal's structure and ground state.", "Few compounds of Pa have been made, so a missing competing phase is likelier than usual.", "Without spin–orbit coupling, a narrow gap in r²SCAN+rVV10 of a compound of Sb, Te, Hg or Tl can be too wide as well as too narrow.", "With spin–orbit coupling a gap in r²SCAN+rVV10 is usually too narrow, so it needn't be nearer the real one than the gap without."], "structure": {"cell": {"a": 4.005, "c": 21.947}, "sites": [["Pa", "3a", 0, 0, 0], ["H", "3a", 0, 0, 0.3332], ["Te", "3a", 0, 0, 0.5751], ["Te", "3a", 0, 0, 0.758]], "relaxed_in": "r²SCAN+rVV10", "starting_structure": "a calculated one from the Alexandria database"}, "values": {"r²SCAN_gap_without_the_coupling_eV": 0.99, "r²SCAN_gap_with_the_coupling_eV": 0.83, "valence_top_at": "near k = (0.1, 0.1, 0)", "conduction_bottom_at": "near k = (0.33, 0.33, 0.25)", "valence_spin_splitting_meV": 58, "conduction_spin_splitting_meV": 56}, "ground_state": {"method": "r²SCAN+rVV10", "program": "dft", "energy_above_hull_meV_per_atom": 0, "magnetic_order": "none"}, "notes_on_the_results": {"notes": ["Without the coupling, neither edge is a threefold level that lies clear of the other bands, so no split-off energy is given.", "Spins at the valence edge: the band's two branches lie 58 meV apart. The edge is a valley away from the k-points at which time reversal makes them meet, so it has no linear coefficient.", "Spins at the conduction edge: the band's two branches lie 56 meV apart. The edge is a valley away from the k-points at which time reversal makes them meet, so it has no linear coefficient. Of such points the band comes nearest to the edge at the zone-boundary point k = (0, 0.5, 1), 134 meV higher, near which its branches part by 2αk, with α of 0.13 eV Å along [1 0 0] and next to nothing across it."]}, "run_times": {"this_property": ["r²SCAN single point, 2 runs (4 atoms): 6 s (108 k-points) and 8 s (400 k-points) on 4 vCPUs (AMD EPYC).", "r²SCAN single point with band energies, 3 runs (4 atoms, 108 k-points): from 7 s (bands at 46 k-points) to 15 s (bands at 39 k-points) on 4 vCPUs (AMD EPYC), summing to 30 s.", "r²SCAN+SOC single point with band energies (4 atoms, 108 k-points, with a search for the band edges over many further k-points): 7 s on 16 vCPUs (Intel Xeon).", "Together these used 4.8 vCPU-minutes."]}}